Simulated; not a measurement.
{"material": "amorphous Tm₁O₁.₀₉N₀.₂₇ on Si", "family": "amorphous insulators on silicon, germanium and other cubic channels", "design": {"channel": "Si", "host": "Tm", "guest": null, "share": 0.3, "nitrogen": 0.2}, "what": "one periodic stack of amorphous Tm₁O₁.₀₉N₀.₂₇ and Si(001), with two interfaces", "formula": "Tm48N16O64Si88", "method": "A stack is periodic, with two abrupt interfaces on Si(001), and has no native oxide, interlayer, hydrogen or fixed charge. The insulator has just enough extra anions to take the electrons of the faces' cut bonds. The insulator was melted and quenched between the faces by the learned potential PET-MAD, with every mass set to 25 u, under restraints that keep the channel whole, its back bonds free of anions, the anions apart and the film unpolarised. Then r²SCAN relaxed it for up to about eight steps at one k-point, with the channel's inner planes held, and lined up the two sides by the potentials at their atoms. The insulator's edges are medians over 6 cells of the glass alone, which PET-MAD quenched and r²SCAN relaxed. They are from PBE0 with 1/ε∞ of exact exchange, in one snapshot of PET-MAD's zero-point and 300 K vibrations. The channel's edges are HSE06's at r²SCAN's lattice, with the valence edge raised as spin–orbit coupling raises r²SCAN's. The code is our DFT code, but for the channel's lattice and spin–orbit shift and the glass's ε∞, which are VASP's.", "check_against_measurements": {"summary": "This method failed its check, against internal photoemission from one group on 12 channels and photoemission from seven groups on silicon. Between channels, a change in the insulator's conduction edge over the channel's valence edge was 0.68 eV off (root mean square), where 0.5 was allowed and predicting no change gives 0.70. A change of insulator was 0.69 eV off for electrons, against 0.64, and 0.87 for holes, against 0.92. Without silica, both were about twice as far off as predicting no change. Against internal photoemission, the conduction edges of insulators other than silica lay 0.5 eV too low on silicon, on average, and 0.5 eV too high on germanium. Barriers for holes were 0.7 eV too high on average, and Al₂O₃'s and HfO₂'s on silicon 0.9 to 2.3 eV too high. Nine of the alloy channels weren't compared, SiGe among them. The channel's gap, which the barrier for electrons subtracts, is unchecked, as are the density, the permittivity and the bonds.", "properties": {}}, "known_limit": "Where our DFT code holds a lanthanide's 4f shell in the core, it uses pslibrary's PAW files with an added f projector. That projector was set by agreement with VASP, so a repeat in VASP isn't wholly independent.", "caveats": ["The potential feels no long-range field, and it sets where the ions near the interface end up, and so the interface's dipole. Melting eight pairs again in r²SCAN moved their mean barriers by up to 0.7 eV, and the standard errors leave that out.", "A stack has a gap if r²SCAN gives it over 0.3 eV at its one k-point. The others are averaged in, and the mean is unsound if they are the majority.", "The learned potential treated Tm as Lu. DFT has Tm with its 4f shell in the core, so the edges leave out any 4f levels.", "By our own rule, a cell is partly crystallised if its cations' strongest Bragg peak is over half a perfect crystal's. Glassy ones have 0.15 to 0.4 of it, and some lie between.", "The hybrid's gaps of these glasses can miss those of real films by about 2 eV either way. Silica's is 9.9 eV against a measured 8.9 (Afanas'ev and Stesmans, 2000)."], "this_stack": {"electron_barrier_ev": 1.867, "hole_barrier_ev": 1.022, "r2scan_gap_at_one_k_point_ev": 0.031}, "mean_of_all_stacks": {"electron_barrier_ev": 1.299, "hole_barrier_ev": 1.587, "percent_with_a_gap": 70.0}, "partly_crystallised": false, "strongest_bragg_peak_of_the_cations": 0.39, "mean_atom_of_the_channel_faces": {"bonds_to_insulator_anions": 1.812, "bonds_to_insulator_cations": 0.0, "bonds_along_the_face": 0.0, "share_with_under_four_bonds": 0.188}, "largest_force_left_ev_angstrom": 0.142, "quench_ps": 13.8, "structure_from_learned_potential": {"lattice_angstrom": [[10.88, 0.0, 0.0], [0.0, 10.88, 0.0], [0.0, 0.0, 30.601]], "sites_fractional": [["Si", 0.957, 0.9819, 0.4487], ["Si", 0.2618, 0.2882, 0.4543], ["Si", 0.9796, 0.4801, 0.442], ["Si", 0.2554, 0.7573, 0.4457], ["Si", 0.4582, 0.9559, 0.4591], ["Si", 0.7579, 0.2695, 0.436], ["Si", 0.4765, 0.485, 0.443], ["Si", 0.7667, 0.779, 0.4324], ["Si", 0.1296, 0.3751, 0.4002], ["Si", 0.3657, 0.1222, 0.4129], ["Si", 0.1191, 0.8826, 0.4056], ["Si", 0.3687, 0.6264, 0.3994], ["Si", 0.6119, 0.3767, 0.3966], ["Si", 0.8669, 0.1177, 0.3971], ["Si", 0.6028, 0.8789, 0.4024], ["Si", 0.8739, 0.6243, 0.3989], ["Si", 0.0003, 0.2472, 0.3562], ["Si", 0.2471, 0.005, 0.3602], ["Si", 0.0035, 0.7544, 0.3571], ["Si", 0.2482, 0.5005, 0.3547], ["Si", 0.4905, 0.2385, 0.3582], ["Si", 0.7404, 0.9942, 0.3552], ["Si", 0.4959, 0.7471, 0.3554], ["Si", 0.7455, 0.4995, 0.3548], ["Si", 0.125, 0.125, 0.3111], ["Si", 0.375, 0.375, 0.3111], ["Si", 0.125, 0.625, 0.3111], ["Si", 0.375, 0.875, 0.3111], ["Si", 0.625, 0.125, 0.3111], ["Si", 0.875, 0.375, 0.3111], ["Si", 0.625, 0.625, 0.3111], ["Si", 0.875, 0.875, 0.3111], ["Si", 0.0, 0.0, 0.2666], ["Si", 0.25, 0.25, 0.2666], ["Si", 0.0, 0.5, 0.2666], ["Si", 0.25, 0.75, 0.2666], ["Si", 0.5, 0.0, 0.2666], ["Si", 0.75, 0.25, 0.2666], ["Si", 0.5, 0.5, 0.2666], ["Si", 0.75, 0.75, 0.2666], ["Si", 0.125, 0.375, 0.2222], ["Si", 0.375, 0.125, 0.2222], ["Si", 0.125, 0.875, 0.2222], ["Si", 0.375, 0.625, 0.2222], ["Si", 0.625, 0.375, 0.2222], ["Si", 0.875, 0.125, 0.2222], ["Si", 0.625, 0.875, 0.2222], ["Si", 0.875, 0.625, 0.2222], ["Si", 0.0, 0.25, 0.1778], ["Si", 0.25, 0.0, 0.1778], ["Si", 0.0, 0.75, 0.1778], ["Si", 0.25, 0.5, 0.1778], ["Si", 0.5, 0.25, 0.1778], ["Si", 0.75, 0.0, 0.1778], ["Si", 0.5, 0.75, 0.1778], ["Si", 0.75, 0.5, 0.1778], ["Si", 0.125, 0.125, 0.1333], ["Si", 0.375, 0.375, 0.1333], ["Si", 0.125, 0.625, 0.1333], ["Si", 0.375, 0.875, 0.1333], ["Si", 0.625, 0.125, 0.1333], ["Si", 0.875, 0.375, 0.1333], ["Si", 0.625, 0.625, 0.1333], ["Si", 0.875, 0.875, 0.1333], ["Si", 0.0097, 0.9909, 0.0884], ["Si", 0.2584, 0.2416, 0.085], ["Si", 0.0019, 0.4977, 0.0891], ["Si", 0.2516, 0.7457, 0.0893], ["Si", 0.4997, 0.0034, 0.086], ["Si", 0.7499, 0.2507, 0.091], ["Si", 0.4969, 0.5028, 0.0874], ["Si", 0.7483, 0.7509, 0.0868], ["Si", 0.1268, 0.37, 0.0451], ["Si", 0.383, 0.118, 0.0335], ["Si", 0.1375, 0.8656, 0.0415], ["Si", 0.3675, 0.6251, 0.0413], ["Si", 0.6216, 0.37, 0.0463], ["Si", 0.8826, 0.1253, 0.0511], ["Si", 0.6263, 0.8812, 0.0409], ["Si", 0.8789, 0.6239, 0.0441], ["Si", 0.9873, 0.2544, 0.0027], ["Si", 0.2905, 0.944, 0.9918], ["Si", 0.0272, 0.7203, 0.9974], ["Si", 0.2144, 0.5096, 0.9959], ["Si", 0.5391, 0.2365, 0.9911], ["Si", 0.7501, 0.0364, 0.0021], ["Si", 0.4733, 0.7767, 0.9983], ["Si", 0.7736, 0.4679, 0.0047], ["Tm", 0.0089, 0.1894, 0.7977], ["Tm", 0.0234, 0.1764, 0.6821], ["O", 0.2494, 0.0283, 0.6983], ["O", 0.7133, 0.7252, 0.541], ["O", 0.3745, 0.7531, 0.6803], ["N", 0.019, 0.8145, 0.5635], ["O", 0.8046, 0.6679, 0.8896], ["O", 0.2609, 0.602, 0.8111], ["O", 0.5486, 0.6931, 0.962], ["O", 0.5428, 0.7333, 0.6028], ["Tm", 0.6838, 0.9907, 0.8575], ["Tm", 0.764, 0.8141, 0.939], ["O", 0.1365, 0.6053, 0.7339], ["Tm", 0.6458, 0.2371, 0.7965], ["O", 0.458, 0.1436, 0.751], ["O", 0.2013, 0.0346, 0.5469], ["Tm", 0.1099, 0.2711, 0.895], ["O", 0.9596, 0.7728, 0.9532], ["O", 0.5196, 0.2233, 0.5655], ["O", 0.6894, 0.0384, 0.7877], ["O", 0.5213, 0.5027, 0.5719], ["Tm", 0.6874, 0.2018, 0.6178], ["O", 0.0599, 0.3277, 0.7365], ["N", 0.6369, 0.5243, 0.8321], ["O", 0.2608, 0.3906, 0.5716], ["O", 0.448, 0.023, 0.8444], ["O", 0.5382, 0.2652, 0.6616], ["Tm", 0.4173, 0.0446, 0.5724], ["O", 0.1397, 0.327, 0.8255], ["O", 0.842, 0.9809, 0.9648], ["N", 0.3623, 0.8406, 0.4765], ["Tm", 0.8859, 0.324, 0.5201], ["O", 0.5097, 0.6274, 0.7438], ["O", 0.321, 0.8669, 0.5953], ["O", 0.1916, 0.0849, 0.7929], ["N", 0.1261, 0.8454, 0.8687], ["O", 0.3475, 0.4225, 0.7527], ["Tm", 0.9494, 0.6851, 0.7269], ["O", 0.2752, 0.1756, 0.8912], ["N", 0.1037, 0.6002, 0.9736], ["Tm", 0.8477, 0.3838, 0.7296], ["Tm", 0.6958, 0.576, 0.603], ["O", 0.5645, 0.5405, 0.4824], ["O", 0.0399, 0.1109, 0.8674], ["O", 0.8741, 0.3698, 0.4465], ["O", 0.5673, 0.0182, 0.6199], ["Tm", 0.2149, 0.8277, 0.538], ["O", 0.0656, 0.0576, 0.6264], ["O", 0.1668, 0.6864, 0.4812], ["Tm", 0.0184, 0.9753, 0.9201], ["O", 0.2811, 0.4407, 0.9556], ["O", 0.9566, 0.8404, 0.7768], ["N", 0.8498, 0.8695, 0.4661], ["Tm", 0.3189, 0.6807, 0.7441], ["N", 0.5246, 0.3156, 0.9428], ["Tm", 0.351, 0.6545, 0.6202], ["Tm", 0.5948, 0.691, 0.8736], ["O", 0.906, 0.3788, 0.8967], ["Tm", 0.8228, 0.4506, 0.8359], ["Tm", 0.452, 0.0845, 0.6826], ["Tm", 0.9237, 0.3877, 0.6199], ["O", 0.8789, 0.3597, 0.9905], ["O", 0.9966, 0.5056, 0.4959], ["Tm", 0.4669, 0.1982, 0.8843], ["O", 0.0535, 0.8281, 0.686], ["O", 0.5364, 0.9946, 0.5042], ["N", 0.3688, 0.3986, 0.4706], ["Tm", 0.6858, 0.87, 0.5933], ["Tm", 0.2224, 0.4926, 0.5161], ["N", 0.6647, 0.1477, 0.9796], ["Tm", 0.511, 0.6716, 0.5318], ["Tm", 0.4385, 0.4961, 0.82], ["O", 0.9534, 0.067, 0.4933], ["O", 0.9431, 0.5311, 0.675], ["O", 0.1595, 0.6288, 0.6321], ["Tm", 0.6824, 0.637, 0.7756], ["N", 0.751, 0.3696, 0.5727], ["N", 0.4165, 0.594, 0.8843], ["Tm", 0.2438, 0.0086, 0.8556], ["Tm", 0.5094, 0.4368, 0.7057], ["O", 0.1029, 0.3215, 0.6413], ["N", 0.891, 0.5598, 0.7796], ["Tm", 0.3109, 0.2462, 0.7804], ["Tm", 0.4159, 0.3461, 0.6105], ["Tm", 0.1359, 0.9396, 0.7496], ["O", 0.3322, 0.1568, 0.6198], ["O", 0.0315, 0.1926, 0.9573], ["Tm", 0.1584, 0.4772, 0.6795], ["O", 0.0432, 0.5838, 0.8638], ["N", 0.6688, 0.1889, 0.8693], ["Tm", 0.1922, 0.9187, 0.6467], ["O", 0.6555, 0.3906, 0.7465], ["O", 0.7793, 0.7587, 0.6353], ["Tm", 0.7344, 0.2819, 0.9263], ["O", 0.4474, 0.3028, 0.8268], ["O", 0.5709, 0.9366, 0.7115], ["N", 0.7193, 0.2326, 0.488], ["O", 0.1717, 0.2844, 0.4969], ["Tm", 0.0977, 0.4953, 0.7921], ["O", 0.3114, 0.8561, 0.7725], ["O", 0.7353, 0.5033, 0.9548], ["O", 0.2144, 0.9645, 0.947], ["Tm", 0.2231, 0.6683, 0.8746], ["Tm", 0.1717, 0.2181, 0.5803], ["Tm", 0.9807, 0.7064, 0.6258], ["Tm", 0.8024, 0.9475, 0.7428], ["Tm", 0.9068, 0.6914, 0.5245], ["O", 0.7583, 0.7601, 0.7255], ["Tm", 0.9904, 0.0172, 0.5629], ["O", 0.3205, 0.6487, 0.547], ["O", 0.622, 0.5534, 0.6656], ["Tm", 0.4621, 0.5085, 0.9445], ["Tm", 0.5932, 0.3615, 0.527], ["Tm", 0.7345, 0.0379, 0.5], ["O", 0.619, 0.7988, 0.8138], ["Tm", 0.9535, 0.7711, 0.8438], ["O", 0.3535, 0.4777, 0.6587], ["O", 0.982, 0.2398, 0.5682], ["N", 0.8428, 0.2547, 0.6653], ["O", 0.9024, 0.5739, 0.5816], ["Tm", 0.5821, 0.7474, 0.6836], ["O", 0.7839, 0.03, 0.566], ["O", 0.9703, 0.0654, 0.7394], ["N", 0.8404, 0.2916, 0.7947], ["Tm", 0.9349, 0.5556, 0.9246], ["O", 0.613, 0.8708, 0.9047], ["O", 0.8571, 0.9113, 0.8804], ["Tm", 0.4905, 0.9493, 0.7787]]}, "structure_after_r2scan": {"lattice_angstrom": [[10.88, 0.0, 0.0], [0.0, 10.88, 0.0], [0.0, 0.0, 30.601]], "sites_fractional": [["Si", 0.9712, 0.9917, 0.4473], ["Si", 0.2532, 0.29, 0.4508], ["Si", 0.9861, 0.4795, 0.4414], ["Si", 0.2605, 0.7548, 0.4462], ["Si", 0.4615, 0.9592, 0.4591], ["Si", 0.7686, 0.2665, 0.4349], ["Si", 0.4812, 0.4746, 0.4452], ["Si", 0.7764, 0.7892, 0.4304], ["Si", 0.1307, 0.3798, 0.3965], ["Si", 0.3663, 0.1225, 0.4127], ["Si", 0.1251, 0.8804, 0.4049], ["Si", 0.3779, 0.6238, 0.4012], ["Si", 0.6159, 0.3716, 0.3972], ["Si", 0.8768, 0.1209, 0.3945], ["Si", 0.6044, 0.8808, 0.4022], ["Si", 0.8759, 0.624, 0.3992], ["Si", 0.0035, 0.2515, 0.354], ["Si", 0.2504, 0.0042, 0.3594], ["Si", 0.0044, 0.7558, 0.357], ["Si", 0.2544, 0.505, 0.3544], ["Si", 0.4906, 0.2382, 0.3581], ["Si", 0.7442, 0.996, 0.3553], ["Si", 0.4975, 0.7474, 0.3555], ["Si", 0.7457, 0.499, 0.3554], ["Si", 0.125, 0.125, 0.3111], ["Si", 0.375, 0.375, 0.3111], ["Si", 0.125, 0.625, 0.3111], ["Si", 0.375, 0.875, 0.3111], ["Si", 0.625, 0.125, 0.3111], ["Si", 0.875, 0.375, 0.3111], ["Si", 0.625, 0.625, 0.3111], ["Si", 0.875, 0.875, 0.3111], ["Si", 0.0, 0.0, 0.2666], ["Si", 0.25, 0.25, 0.2666], ["Si", 0.0, 0.5, 0.2666], ["Si", 0.25, 0.75, 0.2666], ["Si", 0.5, 0.0, 0.2666], ["Si", 0.75, 0.25, 0.2666], ["Si", 0.5, 0.5, 0.2666], ["Si", 0.75, 0.75, 0.2666], ["Si", 0.125, 0.375, 0.2222], ["Si", 0.375, 0.125, 0.2222], ["Si", 0.125, 0.875, 0.2222], ["Si", 0.375, 0.625, 0.2222], ["Si", 0.625, 0.375, 0.2222], ["Si", 0.875, 0.125, 0.2222], ["Si", 0.625, 0.875, 0.2222], ["Si", 0.875, 0.625, 0.2222], ["Si", 0.0, 0.25, 0.1778], ["Si", 0.25, 0.0, 0.1778], ["Si", 0.0, 0.75, 0.1778], ["Si", 0.25, 0.5, 0.1778], ["Si", 0.5, 0.25, 0.1778], ["Si", 0.75, 0.0, 0.1778], ["Si", 0.5, 0.75, 0.1778], ["Si", 0.75, 0.5, 0.1778], ["Si", 0.125, 0.125, 0.1333], ["Si", 0.375, 0.375, 0.1333], ["Si", 0.125, 0.625, 0.1333], ["Si", 0.375, 0.875, 0.1333], ["Si", 0.625, 0.125, 0.1333], ["Si", 0.875, 0.375, 0.1333], ["Si", 0.625, 0.625, 0.1333], ["Si", 0.875, 0.875, 0.1333], ["Si", 0.0068, 0.9943, 0.0886], ["Si", 0.2572, 0.2438, 0.0851], ["Si", 0.0055, 0.4958, 0.0902], ["Si", 0.2479, 0.7491, 0.0895], ["Si", 0.4972, 0.0085, 0.0869], ["Si", 0.7485, 0.2514, 0.0908], ["Si", 0.4951, 0.5046, 0.0879], ["Si", 0.7466, 0.7542, 0.0886], ["Si", 0.129, 0.372, 0.0437], ["Si", 0.3841, 0.1264, 0.0334], ["Si", 0.1367, 0.8751, 0.0418], ["Si", 0.3649, 0.627, 0.0427], ["Si", 0.6266, 0.3802, 0.0466], ["Si", 0.8778, 0.1244, 0.0501], ["Si", 0.6251, 0.8868, 0.0435], ["Si", 0.8863, 0.6325, 0.0495], ["Si", 0.9808, 0.2593, 0.0039], ["Si", 0.2895, 0.9527, 0.9921], ["Si", 0.0265, 0.7276, 0.0002], ["Si", 0.2174, 0.5158, 0.9956], ["Si", 0.5452, 0.2487, 0.991], ["Si", 0.745, 0.0333, 0.0002], ["Si", 0.469, 0.7842, 0.0034], ["Si", 0.7827, 0.486, 0.0083], ["Tm", 0.0148, 0.1792, 0.8036], ["Tm", 0.0445, 0.1577, 0.6872], ["O", 0.2478, 0.0389, 0.7041], ["O", 0.7356, 0.7374, 0.5332], ["O", 0.4002, 0.7547, 0.6817], ["N", 0.0411, 0.806, 0.5633], ["O", 0.816, 0.6729, 0.8877], ["O", 0.2684, 0.5943, 0.8095], ["O", 0.5508, 0.7004, 0.9689], ["O", 0.5783, 0.7185, 0.6045], ["Tm", 0.6946, 0.9977, 0.8624], ["Tm", 0.7441, 0.7773, 0.9499], ["O", 0.1464, 0.594, 0.7317], ["Tm", 0.6549, 0.2508, 0.7983], ["O", 0.4705, 0.1498, 0.7519], ["O", 0.2269, 0.0254, 0.5499], ["Tm", 0.1178, 0.2796, 0.8988], ["O", 0.9522, 0.774, 0.9562], ["O", 0.5549, 0.2061, 0.5667], ["O", 0.6917, 0.0564, 0.7936], ["O", 0.5644, 0.4868, 0.5773], ["Tm", 0.7245, 0.1858, 0.6177], ["O", 0.0702, 0.3133, 0.7388], ["N", 0.6547, 0.5222, 0.8276], ["O", 0.2912, 0.3655, 0.5685], ["O", 0.4553, 0.0329, 0.8494], ["O", 0.5651, 0.2594, 0.6619], ["Tm", 0.4476, 0.0269, 0.5752], ["O", 0.1479, 0.3219, 0.8278], ["O", 0.8221, 0.968, 0.9611], ["N", 0.362, 0.8477, 0.474], ["Tm", 0.9371, 0.2848, 0.5139], ["O", 0.4923, 0.5875, 0.7558], ["O", 0.3455, 0.8528, 0.5974], ["O", 0.2003, 0.078, 0.7991], ["N", 0.1329, 0.8416, 0.8705], ["O", 0.3267, 0.3944, 0.7389], ["Tm", 0.9606, 0.6814, 0.7246], ["O", 0.2872, 0.1902, 0.8978], ["N", 0.1049, 0.609, 0.9774], ["Tm", 0.8713, 0.3728, 0.7273], ["Tm", 0.7275, 0.5628, 0.6183], ["O", 0.5735, 0.5162, 0.4854], ["O", 0.0578, 0.1135, 0.8731], ["O", 0.8824, 0.3685, 0.4446], ["O", 0.5951, 0.9888, 0.6228], ["Tm", 0.2393, 0.8208, 0.5394], ["O", 0.0897, 0.0448, 0.6284], ["O", 0.1794, 0.6828, 0.4837], ["Tm", 0.0067, 0.9709, 0.9202], ["O", 0.2811, 0.4598, 0.9517], ["O", 0.9749, 0.8249, 0.7756], ["N", 0.8602, 0.883, 0.4612], ["Tm", 0.3244, 0.6815, 0.7444], ["N", 0.542, 0.3356, 0.9442], ["Tm", 0.3721, 0.6492, 0.6223], ["Tm", 0.6206, 0.7003, 0.8623], ["O", 0.915, 0.3872, 0.9017], ["Tm", 0.8422, 0.4627, 0.8383], ["Tm", 0.4803, 0.0896, 0.6855], ["Tm", 0.9551, 0.3742, 0.6185], ["O", 0.8754, 0.3693, 0.9928], ["O", 0.0104, 0.4997, 0.4944], ["Tm", 0.4743, 0.2124, 0.885], ["O", 0.0846, 0.8159, 0.6855], ["O", 0.5426, 0.9926, 0.5039], ["N", 0.36, 0.3974, 0.467], ["Tm", 0.7224, 0.8563, 0.5908], ["Tm", 0.2361, 0.4855, 0.5185], ["N", 0.6636, 0.1512, 0.9803], ["Tm", 0.5449, 0.6495, 0.5368], ["Tm", 0.4506, 0.5021, 0.8204], ["O", 0.9722, 0.0728, 0.4932], ["O", 0.9348, 0.5235, 0.6717], ["O", 0.1834, 0.6033, 0.6326], ["Tm", 0.691, 0.5949, 0.7619], ["N", 0.7911, 0.3428, 0.5734], ["N", 0.4356, 0.61, 0.8818], ["Tm", 0.2497, 0.0141, 0.8659], ["Tm", 0.512, 0.4237, 0.7076], ["O", 0.1314, 0.3032, 0.6459], ["N", 0.905, 0.5475, 0.7751], ["Tm", 0.3112, 0.2374, 0.7804], ["Tm", 0.45, 0.3359, 0.6085], ["Tm", 0.1448, 0.935, 0.7558], ["O", 0.3664, 0.1363, 0.6242], ["O", 0.0168, 0.195, 0.9579], ["Tm", 0.1973, 0.4517, 0.6848], ["O", 0.0504, 0.5788, 0.8619], ["N", 0.6812, 0.2015, 0.8722], ["Tm", 0.2235, 0.9172, 0.6521], ["O", 0.6758, 0.3906, 0.7434], ["O", 0.8069, 0.7505, 0.6369], ["Tm", 0.7492, 0.288, 0.9289], ["O", 0.4536, 0.3071, 0.8245], ["O", 0.5948, 0.9454, 0.7172], ["N", 0.7428, 0.219, 0.4862], ["O", 0.153, 0.2902, 0.4908], ["Tm", 0.1073, 0.4856, 0.7909], ["O", 0.327, 0.855, 0.7729], ["O", 0.7592, 0.5515, 0.9608], ["O", 0.2179, 0.9727, 0.9461], ["Tm", 0.2334, 0.6662, 0.8728], ["Tm", 0.2014, 0.2004, 0.5894], ["Tm", 0.013, 0.6953, 0.6261], ["Tm", 0.7967, 0.9322, 0.7556], ["Tm", 0.9296, 0.6789, 0.5248], ["O", 0.7658, 0.7547, 0.7262], ["Tm", 0.0156, 0.0104, 0.5645], ["O", 0.3497, 0.6365, 0.5477], ["O", 0.6329, 0.5696, 0.6788], ["Tm", 0.4663, 0.5274, 0.9438], ["Tm", 0.6374, 0.3464, 0.5298], ["Tm", 0.7433, 0.0281, 0.5013], ["O", 0.6426, 0.8225, 0.808], ["Tm", 0.9613, 0.7704, 0.8426], ["O", 0.3843, 0.4688, 0.6551], ["O", 0.0182, 0.2228, 0.5695], ["N", 0.8699, 0.2455, 0.6648], ["O", 0.9188, 0.5712, 0.5816], ["Tm", 0.6056, 0.7751, 0.6796], ["O", 0.8075, 0.0267, 0.5666], ["O", 0.9736, 0.0558, 0.7457], ["N", 0.8533, 0.2961, 0.7992], ["Tm", 0.9497, 0.5681, 0.9254], ["O", 0.6329, 0.8571, 0.9051], ["O", 0.8768, 0.9305, 0.8687], ["Tm", 0.4992, 0.9599, 0.7834]]}, "definitions": "The barrier for holes is the channel's valence edge less the insulator's, and that for electrons is the insulator's conduction edge less the channel's. By our own rule, the glass's valence edge passes over one filled level for every 20 anions, which in oxides usually puts it 0.2 to 0.7 eV under the highest, and with nitrogen can put it further. Its conduction edge passes over up to as many empty levels that are spread over fewer than ten atoms.", "run_times": ["r²SCAN and HSE06 on the channel's crystal in our DFT code (8 atoms): 26 s on 16 vCPUs (Intel Xeon).", "melt, quench and vibrations of the glass with PET-MAD, 6 runs (97 atoms): 1,436 to 1,879 s each on 4 vCPUs (AMD EPYC, Intel Xeon).", "r²SCAN relaxation of the glass in our DFT code, 6 runs (97 atoms): 157 to 690 s each on 16 vCPUs (AMD EPYC, Intel Xeon).", "levels of the glass in our DFT code, once with HSE06 and twice with dielectric-dependent PBE0, 6 runs (97 atoms): 220 to 539 s each on 16 vCPUs (AMD EPYC, Intel Xeon).", "melt and quench of the insulator on the channel with PET-MAD, 10 runs (216 atoms): 531 to 3,846 s each on 16 vCPUs (AMD EPYC, Intel Xeon).", "r²SCAN relaxation of the stack in our DFT code, 10 runs (216 atoms): 130 to 386 s each on 16 vCPUs (AMD EPYC, Intel Xeon)."]}